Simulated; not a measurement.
{"formula": "Cd4OS3", "space_group": "Pmn2_1", "property": "point defect", "of": {"defect": "F on S's site", "site": ["S", "4b", 0.2465, 0.3294, 0.1117]}, "method": {"name": "HSE06 supercell at one k-point, with the atoms held where r²SCAN left them after a search in PBEsol, and corrected for its size", "program": "VASP 6.6.1, with our DFT code for the band gap and the permittivities, and pydefect 0.10.1 for the correction"}, "notes": ["Only the nearest neighbours are listed, so longer bonds may be left out.", "A shallow level's depth isn't the hybrid's own, since the model takes its mass and permittivity from the study in r²SCAN.", "The remaining notes are on the crystal's structure and ground state.", "The gap of an oxide of Zn, Cd, In or tetravalent Sn in r²SCAN is often half the real one."], "structure": {"cell": {"a": 8.03, "b": 6.96, "c": 6.507}, "sites": [["Cd", "2a", 0, 0.1262, 0], ["Cd", "2a", 0, 0.8214, 0.4485], ["Cd", "4b", 0.2285, 0.6793, 0.0023], ["O", "2a", 0, 0.8263, 0.1096], ["S", "2a", 0, 0.1543, 0.6091], ["S", "4b", 0.2465, 0.3294, 0.1117]], "relaxed_in": "r²SCAN", "starting_structure": "a calculated one from the Alexandria database"}, "values": {"host_band_gap_eV": 1.77, "stable_charges": [1, 0], "transition_levels": [{"charges": "+1/0", "above_valence_band_eV": 1.75, "below_conduction_band_eV": 0.02, "kind": "shallow donor"}]}, "ground_state": {"method": "r²SCAN", "program": "our DFT code", "energy_above_hull_meV_per_atom": 37, "magnetic_order": "none"}, "notes_on_the_results": {"notes": ["Charges from +1 to −1 were calculated, in a supercell of 48 atoms whose images lie 9.5 Å apart. There, at one mean-value k-point, away from Γ, VASP relaxed 13 defect structures with PBEsol, and then, with r²SCAN, the best at each charge that the defect held. A relaxation stops, often at its first step in the second functional, once it is predicted to gain under 4 meV more in the first or 8 meV in the second, and that gain is counted. One that runs out of steps may have up to 50 meV left. The size correction (after Kumagai and Oba) uses a static permittivity of 9.5 to 10.3 by axis. Of two sites it is on the one that is lowest at a charge of +1, by 0.03 eV in PBEsol. Its other charges were started only there, and on another site its levels may differ.", "VASP then ran HSE06 on two of the defect's structures and on the perfect cell, with the atoms held. Those are the states that were stable in r²SCAN or might become so, and the hybrid hasn't tested any other charge. The valence-band top is the perfect cell's highest level, moved by r²SCAN's step from its k-point to the true top, and the gap of 1.8 eV is HSE06's by our DFT code.", "As the Fermi level rises through the gap, the defect's charge goes from +1 to 0. (+1/0) is shallow: no deeper state of its electron was found, and a hydrogen-like model with a calculated band mass of 0.15 free-electron masses binds it by roughly 0.022 eV. No negative state was found to be stable in the gap.", "Counting from the valence-band top, the study from r²SCAN's energies, in the same gap, has (+1/0) shallow, about 0.022 eV from the conduction-band bottom by a hydrogen-like model.", "At a charge of +1, it has 3 Cd at 2.35 to 2.41 Å, where S had 4 Cd at 2.52 to 2.55 Å (of which 1 Cd is now 3.18 Å away), and lies 0.3 Å off the site."], "on_the_method": {"known_error": "Twenty donors' levels were 0.13 eV from measured ones on average, but the eight deeper than 0.1 eV were 0.3 off and the worst 1.2."}}, "run_times": {"this_property": ["Our DFT code, r²SCAN single point (16 atoms, 36 k-points): 18 s on 4 vCPUs (AMD EPYC).", "Our DFT code, HSE06 single point (16 atoms, 54 k-points): 3.5 min on 16 vCPUs (AMD EPYC).", "Our DFT code, r²SCAN single point with band energies (16 atoms, 54 k-points, bands at 4 k-points): 21 s on 4 vCPUs (AMD EPYC).", "Our DFT code, r²SCAN DFPT Γ-point phonons, permittivity and Born charges with their ground state (16 atoms, 72 k-points, 336-point k-mesh for the density and further k-points of its own for the field's response): 6.7 min on 16 vCPUs (AMD EPYC).", "pydefect, finite-size charge corrections, 15 runs: 2 to 3 s each on 4 vCPUs (AMD EPYC), summing to 38 s.", "Its runs, timed or not, include those on the perfect crystal, and the semilocal search for the defect's structures."]}}